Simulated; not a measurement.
{"material": "amorphous Sb₄₃Te₅₇", "nominal_atomic_percent": {"Sb": 43.0, "Te": 57.0}, "how_its_cells_were_made": "A learned potential (a NEP) cooled 6 melts of about 100 atoms (starting temperature 1200 K) at 2.1 to 6.3 K/ps, under 0.3 GPa, and another, PET-MAD, annealed them. VASP, in r²SCAN+rVV10 without spin, then relaxed each glass's atoms and volume at 0 K. The melts were cooled under a load, which was chosen to bring six trial glasses near their measured densities. So fast a quench leaves more disorder than a real glass has, and the composition may really crystallise or unmix.", "cell": "Number 5 of 6. One cell's values scatter about the glass's.", "atoms_in_the_cell": {"Sb": 42, "Te": 56}, "structure": {"method": "A learned potential's quench, last relaxed in r²SCAN+rVV10 by our DFT code.", "cubic_cell_side_angstrom": 15.131, "positions_angstrom": {"Sb": [[2.22, 9.56, 14.9], [12.57, 4.2, 10.67], [5.13, 3.42, 3.17], [10.41, 10.29, 4.39], [7.32, 2.03, 7.53], [2.04, 2.79, 10.08], [1.09, 5.83, 7.13], [13.34, 7.96, 8.11], [1.8, 9.68, 6.0], [7.06, 2.63, 13.81], [14.08, 10.12, 2.48], [1.69, 8.15, 10.9], [1.5, 12.34, 0.5], [11.85, 3.17, 1.54], [13.19, 9.73, 13.38], [13.89, 11.65, 6.52], [5.5, 0.57, 10.64], [0.37, 0.21, 8.39], [11.79, 11.57, 11.48], [13.05, 13.85, 8.2], [6.73, 12.49, 3.69], [12.96, 0.94, 13.31], [4.9, 5.53, 11.96], [10.25, 4.63, 12.43], [6.73, 6.87, 8.76], [10.19, 4.99, 8.37], [9.42, 14.85, 4.57], [1.57, 1.55, 14.74], [0.24, 2.33, 4.74], [11.64, 3.08, 5.59], [4.48, 0.07, 0.45], [9.47, 0.2, 11.51], [1.44, 6.45, 2.93], [5.74, 8.91, 5.26], [5.61, 10.48, 14.2], [9.61, 7.34, 0.62], [9.37, 13.15, 9.55], [8.25, 11.54, 13.52], [3.85, 14.45, 7.17], [3.93, 9.93, 10.18], [9.82, 11.07, 1.67], [5.19, 6.87, 1.09]], "Te": [[0.72, 10.37, 12.5], [14.82, 3.71, 14.69], [9.66, 9.02, 13.47], [7.02, 5.51, 13.94], [15.09, 8.07, 0.54], [14.65, 3.5, 7.42], [12.4, 12.28, 4.1], [4.75, 12.4, 1.06], [13.66, 11.92, 0.18], [9.74, 2.76, 3.44], [2.73, 6.6, 13.39], [7.74, 9.02, 7.29], [5.94, 8.33, 11.4], [8.71, 12.24, 5.8], [14.89, 7.92, 4.86], [11.11, 13.77, 13.34], [11.43, 6.52, 6.45], [6.78, 1.71, 1.38], [6.87, 14.16, 8.57], [0.37, 14.9, 12.9], [12.41, 1.3, 10.44], [13.08, 0.65, 5.25], [3.67, 2.65, 12.43], [13.62, 4.33, 3.53], [3.91, 2.1, 7.92], [2.62, 4.74, 5.01], [1.26, 11.71, 3.21], [11.63, 8.01, 2.44], [7.38, 9.68, 2.21], [6.95, 14.59, 12.89], [8.99, 13.75, 1.78], [4.67, 11.5, 5.51], [12.66, 0.46, 1.36], [15.03, 4.68, 12.12], [7.96, 11.03, 10.77], [0.7, 10.03, 8.57], [6.75, 5.78, 3.2], [3.34, 0.4, 2.97], [7.3, 2.82, 10.31], [7.9, 4.84, 6.68], [3.56, 4.53, 1.07], [11.74, 6.09, 14.27], [2.98, 5.36, 9.3], [10.02, 1.19, 7.33], [9.89, 2.33, 14.19], [6.62, 0.18, 4.68], [12.6, 7.56, 10.79], [14.14, 12.62, 10.5], [4.06, 11.89, 12.3], [1.3, 14.52, 5.84], [0.38, 0.51, 2.08], [11.76, 10.28, 7.72], [2.48, 13.67, 9.51], [3.78, 7.98, 7.16], [9.24, 7.02, 10.12], [3.35, 8.55, 2.69]]}}, "density": {"method": "The volume that VASP's r²SCAN+rVV10 gave after the learned potential's quench.", "known_error": "It was about 4% under the measured density in 32 chalcogenide glasses and films.", "g_per_cm3": 5.88}, "thermal_conductivity": {"method": "Calculated by the harmonic theory of Allen and Feldman, in r²SCAN+rVV10 without spin, by our plane-wave PAW DFT code. That relaxed the cell's atoms again at its volume, to 0.003 eV/Å, and found its force constants by perturbation theory, at 300 eV and Γ. They were interpolated to 4×4×4 wavevectors. The long-ranged forces of the Born charges are left out in this cell, and the levels there are smeared by 0.05 eV. A mode's diffusivity sums its couplings to the others by the heat flux, and we gave that sum's delta function a Gaussian's standard deviation of 0.26 meV, which is four spacings of the lower half of the modes. The modes have Bose–Einstein statistics, and the structure is frozen at every temperature. Anharmonicity, the long free paths of sound waves, any electrons' heat and a film's interfaces are left out.", "known_error": "It usually reads low, and it failed its check on changes. For about 35 chalcogenide glasses and films at room temperature, it gave a median of about 0.75 of the measured value, and 0.6 to 1.15 for eight in ten. Most bulk selenides read about 0.7, as did Ge₂Sb₂Te₅, the best-measured film, while one laboratory's films and two Te-rich glasses mostly read high. It followed the changes among bulk Ge–Ga–Se glasses, but among like tellurides it did worse than assuming none. Other temperatures are unchecked, and many such glasses soften or crystallise below 600 K.", "at_300_k_w_per_m_k": 0.158, "along_x_y_and_z_at_300_k_w_per_m_k": [0.166, 0.149, 0.159], "by_temperature_w_per_m_k": {"100 K": 0.147, "150 K": 0.154, "200 K": 0.156, "250 K": 0.157, "300 K": 0.158, "400 K": 0.159, "500 K": 0.159, "600 K": 0.159}, "notes_on_the_results": {"cautions": ["Its response to a field was very uneven, or off by over 10% by the program's estimate, so it was run again without the field."]}}, "notes_on_the_results": {"remarks": ["6 of the 6 melts showed Bragg peaks at first, and ended amorphous only when cooled again, faster."]}, "run_times": ["r²SCAN+rVV10 relaxation, perturbation theory with a field and Allen–Feldman sums in our DFT code (98 atoms): 3,004 s on 16 vCPUs (AMD EPYC).", "r²SCAN+rVV10 relaxation, perturbation theory and Allen–Feldman sums in our DFT code (98 atoms): 3,071 s on 16 vCPUs (AMD EPYC)."]}